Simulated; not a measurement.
{"formula": "MgCd2Se2S", "space_group": "Cmc2_1", "property": "vacancy", "of": {"defect": "S vacancy", "charge": 0}, "method": {"name": "r²SCAN+rVV10 supercell, relaxed in a fixed cell", "program": "dft", "known_error": "In 25 pure metals the vacancy's energy was 0.3 eV from the measured one on average and up to 1.1 eV off, and five vacancies other than O's in compounds with a gap were 0.2 to 1.1 eV too low; no alloy or metallic compound was checked, and of magnetic compounds only two oxides, whose O vacancies were 0.3 and 0.9 eV too high."}, "notes": ["It is in a supercell of 72 atoms that repeats every 12.7 Å.", "In the compound the chemical potential of S is at most its element's, and wherever it is lower, the vacancy costs less by as much.", "Only the neutral defect was calculated, though in a crystal with a gap a charged one may cost less.", "The remaining notes are on the crystal's structure and ground state.", "The gap in r²SCAN+rVV10 is typically 20 to 30% too narrow, by our tests."], "values": {"formation_energy_with_its_atom_put_in_its_element_eV": 3.54, "the_same_with_no_atom_moved_eV": 4.28, "element_as": "orthorhombic S₈ (space group Fddd)", "change_of_net_moment_muB": 0.0}, "structure": {"cell": {"a": 12.679, "b": 7.286, "c": 6.844}, "sites": [["Mg", "4a", 0, 0.153, 0], ["Cd", "8b", 0.1608, 0.3266, 0.4818], ["Se", "8b", 0.1607, 0.327, 0.869], ["S", "4a", 0, 0.1538, 0.3571]], "relaxed_in": "r²SCAN+rVV10", "starting_structure": "a calculated one from the Alexandria database"}, "ground_state": {"method": "r²SCAN+rVV10", "program": "dft", "energy_above_hull_meV_per_atom": 42, "magnetic_order": "none"}, "notes_on_the_results": {"notes": ["Relaxing moves the nearest atoms: 2 Mg by 0.05 Å outwards on average; 2 Cd by 0.63 Å inwards. The distances that shorten by 0.4 Å or more, to under 3.6 Å, are 1 Cd–Cd from 4.08 to 2.95 Å and 2 Cd–Mg from 4.05 to 3.56 Å.", "The crystal's gap in r²SCAN+rVV10 is 1.96 eV, and the vacancy leaves no level deep in it, and no free electrons or holes. Its filled levels lie in the valence band or near it, so any electrons that it frees lie that low, which doesn't rule out a deep donor.", "A learned potential (PET-OMat) gave DFT its first guess, and found no other low minimum by pushing the atoms around this vacancy. From the undistorted crystal, DFT reached the same energy."]}, "run_times": {"this_property": ["The learned potential PET-OMat, relaxations of a supercell with a vacancy (71 atoms, 1 defect position): 32 s on 16 vCPUs (AMD EPYC).", "r²SCAN+rVV10 relaxation in a fixed cell, 3 runs (4 k-points): from 30 s (71 atoms, 8 steps) to 50 s (72 atoms, 4 steps) on 16 vCPUs, summing to 2.0 min.", "r²SCAN+rVV10 single point, 6 runs (71 atoms): from 39 s (4 k-points) to 1.8 min (4 k-points, spin-polarised) on 16 vCPUs (Intel Xeon), summing to 7.6 min.", "r²SCAN+rVV10 single point, 2 runs (12 atoms): 6 s (24 k-points) and 16 s (96 k-points) on 4 vCPUs (AMD EPYC 9R45).", "Together these used 2.7 vCPU-hours.", "Its runs, timed or not, include those on the perfect crystal, but not any shared ones behind its element's energy."]}}